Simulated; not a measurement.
{"formula": "LiSbF6", "space_group": "R-3", "property": "point defect", "of": {"defect": "Si on Sb's site"}, "method": {"name": "HSE06 supercell at one k-point, with the atoms held where r²SCAN left them after a search in PBEsol, and corrected for its size", "program": "VASP 6.6.1, with our DFT code for the band gap and the permittivities, and pydefect 0.10.1 for the correction", "known_error": "Only two deep acceptors' levels were checked, which were 0.06 and 0.13 eV deeper than measured; it binds localised holes less deeply than our study in r²SCAN, by up to 2 eV in the widest gaps."}, "notes": ["Charges from +1 to −1 were calculated, in a supercell of 64 atoms whose images lie 10.2 Å apart. There, at one mean-value k-point, away from Γ, VASP relaxed twelve defect structures with PBEsol, and then, with r²SCAN, the best at each charge that the defect held. A relaxation stops, often at its first step in the second functional, once it is predicted to gain under 4 meV more in the first or 8 meV in the second, and that gain is counted. One that runs out of steps may have up to 50 meV left. The size correction (after Kumagai and Oba) uses a static permittivity of 4.7 to 5.2 by axis.", "VASP then ran HSE06 on three of the defect's structures and on the perfect cell, with the atoms held. Those are the states that were stable in r²SCAN or might become so, and the hybrid hasn't tested any other charge. The valence-band top is the perfect cell's highest level, moved by r²SCAN's step from its k-point to the true top, and the gap of 7.8 eV is HSE06's by our DFT code. These values leave out spin–orbit coupling, which hardly changes the ground state's gap.", "This Si has no valence electron left to give once the defect's charge is −1, so at +1 the further holes are on the host's atoms. Only the nearest neighbours are listed, so longer bonds may be left out.", "The remaining notes are on the crystal's structure and ground state.", "The gap of a halide in r²SCAN is typically 25 to 35% too narrow, by our tests."], "caution": "Some of these results are doubtful; see the notes after them.", "structure": {"cell": {"a": 5.09, "c": 13.609}, "sites": [["Li", "3a", 0, 0, 0], ["Sb", "3b", 0, 0, 0.5], ["F", "18f", 0.0113, 0.3856, 0.2471]], "relaxed_in": "r²SCAN", "starting_structure": "a calculated one from the Materials Project"}, "values": {"host_band_gap_eV": 7.76, "stable_charges": [1, 0, -1], "transition_levels": [{"charges": "+1/0", "above_valence_band_eV": 2.03, "below_conduction_band_eV": 5.73}, {"charges": "0/-1", "above_valence_band_eV": 2.46, "below_conduction_band_eV": 5.3}]}, "ground_state": {"method": "r²SCAN", "program": "our DFT code", "energy_above_hull_meV_per_atom": 0, "magnetic_order": "none"}, "notes_on_the_results": {"notes": ["As the Fermi level rises through the gap, the defect's charge goes from +1 to 0, then −1. (+1/0) lies 2.03 eV above the valence-band top and 5.73 eV below the conduction-band bottom. (0/−1) lies 2.46 eV above the valence-band top and 5.30 eV below the conduction-band bottom.", "Counting from the valence-band top, the study from r²SCAN's energies, in the same gap, has (+1/0) unsettled at 0.03 eV; (0/−1) at 4.28 eV. That study's energy at a charge of 0 isn't plain r²SCAN's, whose self-interaction tends to spread a carrier. The trapped hole's energy is taken from its orbital, as calculated in the same structure without that carrier.", "At a charge of −1, it has 6 F at 1.70 Å, where Sb had 6 F at 1.89 Å. At a charge of 0, with one unpaired electron and 97% of the atoms' spin on two F, it has 6 F at 1.64 to 1.80 Å, where Sb had 6 F at 1.89 Å, and lies 0.3 Å off the site. At a charge of +1, it has 4 F at 1.57 Å, where Sb had 6 F at 1.89 Å (of which 2 F are now 2.87 to 2.96 Å away), and lies 0.9 Å off the site, and one F atom has moved 1.1 Å off its site, and two F have formed a bond of 1.42 Å.", "At a charge of +1, HSE06 leaves a force of 0.9 eV/Å, net of any in the perfect cell, on an atom, so that state might gain up to some tenths of an eV by relaxing. With self-interaction taken out, the study in r²SCAN traps a hole 4.28 eV from the valence-band top, at a charge of 0. Methods can differ by half an eV or more on such a carrier, even on one structure.", "In the study in r²SCAN, the last hole at a charge of +1 is bound hardly more deeply, if at all, than one that traps itself in the perfect crystal, which gains 1.75 eV with its self-interaction avoided. So it may belong or pass to the host, and that charge may not be stable. HSE06 often makes so wide a gap too narrow, by a few tenths of an eV or, in the widest, by over 2 eV, so levels may lie further from one edge or both than is given, and one just inside the true gap may be missed.", "The remaining notes are on the crystal's structure and ground state.", "Learned potentials relaxed some other structures of this formula and put them higher, and DFT didn't calculate them, so one may still be lower."]}, "run_times": {"this_property": ["Our DFT code, r²SCAN single point (8 atoms, 98 k-points): 5 s on 4 vCPUs (AMD EPYC).", "Our DFT code, HSE06 single point with band energies (8 atoms, 4×4×4 k-mesh, bands at 1 k-point): 11 s on 16 vCPUs (AMD EPYC).", "Our DFT code, r²SCAN single point with band energies (8 atoms, 6×6×6 k-mesh, bands at 4 k-points): 4 s on 4 vCPUs (AMD EPYC).", "Our DFT code, r²SCAN DFPT Γ-point phonons, permittivity and Born charges with their ground state (8 atoms, 98 k-points, further k-points of its own for the field's response): 11 s on 16 vCPUs (AMD EPYC).", "pydefect, finite-size charge corrections, 22 runs: 2 to 3 s each on 4 vCPUs, summing to 50 s.", "Its runs, timed or not, include those on the perfect crystal, and the semilocal search for the defect's structures."]}}